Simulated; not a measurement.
{"formula": "Ba3P2O2S6", "space_group": "P-3m1", "property": "band gap", "method": {"name": "HSE06, without phonons or spin–orbit coupling, but for the values that name the coupling", "program": "dft", "known_error": "In our tests on 150 semiconductors to which it gave 1 to 4 eV, HSE06 missed the measured gap by 0.3 eV on average, and was up to about 1 eV too narrow in ionic ones."}, "structure": {"cell": {"a": 6.813, "c": 7.811}, "sites": [["Ba", "1a", 0, 0, 0], ["Ba", "2d", "1/3", "2/3", 0.3386], ["P", "2d", "1/3", "2/3", 0.8087], ["O", "2d", "1/3", "2/3", 0.003], ["S", "6i", 0.1748, 0.8252, 0.7011]], "relaxed_in": "r²SCAN+rVV10", "starting_structure": "a calculated one, made by putting other elements into a structure from the Materials Project or the Crystallography Open Database and relaxing it with the learned potential PET-OMat"}, "values": {"band_gap_eV": 3.06, "gap_type": "direct", "valence_top_at": "Γ", "conduction_bottom_at": "Γ", "least_direct_gap_eV": 3.06, "band_gap_with_spin_orbit_eV": 3.06}, "ground_state": {"method": "r²SCAN+rVV10", "program": "dft", "energy_above_hull_meV_per_atom": 42, "band_gap_eV": 2.36, "magnetic_order": "none"}, "notes_on_the_results": {"notes": ["Spin–orbit coupling doesn't change the gap in r²SCAN on this structure, and so is taken not to change HSE06's."]}, "run_times": {"this_property": ["HSE06 single point with band energies (13 atoms, 36 k-points, bands at 2 k-points): 17 s on 16 vCPUs (AMD EPYC).", "r²SCAN single point, 2 runs (13 atoms): 11 s (36 k-points) and 25 s (144 k-points) on 4 vCPUs (AMD EPYC).", "r²SCAN single point with band energies, 2 runs (13 atoms, 36 k-points): 10 s (bands at 3 k-points) and 26 s (bands at 39 k-points) on 4 vCPUs (AMD EPYC).", "r²SCAN+SOC single point with band energies (13 atoms, 36 k-points, with a search for the band edges over many further k-points): 16 s on 16 vCPUs (AMD EPYC).", "Together these used 14 vCPU-minutes.", "Of these, the runs added for a study of the band edges with spin–orbit coupling (methods run: r²SCAN, r²SCAN+SOC) used 9.1 vCPU-minutes.", "A calculation may also rest on runs that weren't added for it."]}}